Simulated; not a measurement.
{"formula": "TiRuSb", "space_group": "Pnma", "property": "optical response and colour of a metal", "method": {"name": "r²SCAN", "program": "dft", "known_error": "In our tests on 21 metals, its reflectance near 633 nm missed the measured one by 4 percentage points in the median, but by 19 to 28 in copper, TiN and AuAl₂, and in an earlier test by 38 in VN."}, "notes": ["The spectrum is that of independent particles, without local fields or spin–orbit coupling. The free electrons' damping isn't calculated, but taken as 0.1 eV. The transitions between bands are smeared by 0.1 eV, and their lifetimes, which would smooth peaks and dips, are left out.", "A reflectance is a flat surface's at normal incidence, and the colour is that of its mirror reflection in daylight. They and ε are means over polarisations. The film is free-standing and has that mean ε, and the sunlight is AM1.5G. The sphere is far smaller than the wavelength, and a value for a range is a mean over photon energy.", "The lowest plasmon is taken as the first energy at which ε₁ rises through zero with an ε₂ under 2, or under 5 if that zero is sharp. The strongest peak of energy loss can lie far higher. Over 8 eV ε₁ often grazes zero, so the plasmon can be many eV wide, and another zero could have counted. Its energy hasn't been tested against measurement."], "caution": "The crystal's structure or ground state is in some doubt; see the notes after the results.", "values": {"unscreened_plasma_energy_of_free_electrons_eV": 2.68, "least_unscreened_plasma_energy_over_polarisations_eV": 2.51, "polarisation_of_plasmon_and_onset": "along c", "lowest_plasmon_eV": 19.59, "interband_onset_eV": null, "reflectance_percent": {"450 nm": 52, "550 nm": 55, "633 nm": 53, "650 nm": 53}, "permittivity_at_633_nm": {"ε1": 10, "ε2": 25}, "interband_ε2": {"0.5 eV": 20, "0.75 eV": 21, "1 eV": 28, "1.25 eV": 28, "1.5 eV": 25, "2 eV": 25, "3 eV": 19, "5 eV": 9.0}, "colour_CIELAB": {"L*": 78, "a*": -1, "b*": 1, "C*": 2}, "sunlight_absorbed_by_an_opaque_piece_percent": 47, "daylight_through_a_10_nm_film_percent": 18, "width_of_hyperbolic_range_eV": 0.0, "absorption_of_a_small_sphere_in_water_um2_per_um3": {"400 to 700 nm": 11, "700 to 1350 nm": 3.7}, "mean_interband_ε2_from_800_to_2500_nm": 24}, "structure": {"cell": {"a": 6.659, "b": 4.165, "c": 7.67}, "sites": [["Ti", "4c", 0.0246, 0.25, 0.2317], ["Ru", "4c", 0.1225, 0.25, 0.5789], ["Sb", "4c", 0.2321, 0.25, 0.9066]], "relaxed_in": "r²SCAN", "starting_structure": "a guess, made by putting other elements into a known structure and scaling its cell"}, "ground_state": {"method": "r²SCAN", "program": "dft", "energy_above_hull_meV_per_atom": 179, "magnetic_order": "none"}, "notes_on_the_results": {"notes": ["The free electrons' plasma energy is 2.68 eV (2.6 along a, 2.5 along b and 2.9 along c). The plasmon is given for light polarised along c, where the crystal conducts best. That polarisation's ε₁ first rises through zero at 0.53 eV, but with an ε₂ of 24 that is too damped to count as a plasmon. The lowest zero that is sharp, or has little loss, is the plasmon at 19.59 eV.", "Up to 8 eV, the mean ε₂ of the transitions between bands has a local peak of 28 at 1.2 eV. For light polarised along c, the ε₂ of the transitions between bands is already over 1 at 0.3 eV, the lowest energy that is looked at, so no onset is given. A clear window, in which it stays under 1 just above the plasmon, is looked for only where the plasmon lies under 5 eV.", "At 633 nm, depending on the polarisation, it reflects 52% along a, 56% along b and 51% along c, a contrast of 5 points.", "The absorption of a small sphere of it in water has no strong, clear peak between 0.5 and 5 eV, but rises to 56 μm² per μm³ by 5 eV. The sphere's plasmon needs ε₁ near −3.5 and a small ε₂.", "From 2.84 eV to 3.31 eV, ε₁ is negative for one polarisation and positive for another, and that is the widest of several such stretches. But to count as hyperbolic it has to be larger in size than ε₂ in both, and no such range is 0.05 eV wide. Within that stretch it comes nearest at 3.17 eV, where ε is −1.2 + 15i along a, −1.1 + 17i along b and 1.7 + 21i along c.", "The remaining notes are on the crystal's structure and ground state.", "Another structure of this formula, one from the Materials Project in space group F-43m, lies 87 meV per atom below the crystal."]}, "run_times": {"this_property": ["r²SCAN single point with independent-particle optics (12 atoms, 280 k-points, 140-point k-mesh for the optics, 191 bands, k·p interpolation between the k-points): 2.8 min on 4 vCPUs (AMD EPYC)."]}}